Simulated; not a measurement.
{"formula": "ThFeH6", "space_group": "R-3m", "property": "spin–orbit splittings at the band edges", "method": {"name": "r²SCAN with spin–orbit coupling", "program": "dft", "known_error": "In our tests on 11 semiconductors with no atom heavier than tellurium, r²SCAN's split-off energies were typically 5% under the measured ones (in Carrier and Wei, arXiv:cond-mat/0403409), while its gaps are usually too narrow, and its spin splittings have had only one test against measurement (Sakano et al., arXiv:1205.3005)."}, "notes": ["The bands, and so the gap, were made self-consistent with spin–orbit coupling, with no atom moved.", "The crystal has an inversion, which with time reversal keeps every level twofold, so no band's spins are split.", "Coordinates of k are in the reciprocal axes of the conventional cell.", "The remaining notes are on the crystal's structure and ground state.", "The gap in r²SCAN is typically 20 to 30% too narrow, by our tests."], "structure": {"cell": {"a": 4.402, "c": 11.077}, "sites": [["Th", "3a", 0, 0, 0], ["Fe", "3b", 0, 0, 0.5], ["H", "18h", 0.1618, 0.8382, 0.2417]], "relaxed_in": "r²SCAN", "starting_structure": "a calculated one from the Alexandria database"}, "values": {"r²SCAN_gap_without_the_coupling_eV": 1.85, "r²SCAN_gap_with_the_coupling_eV": 1.86, "valence_top_at": "near k = (0.33, 0, 1.33)", "conduction_bottom_at": "near k = (0, 0.28, 0.18)", "valence_spin_splitting_meV": 0, "valence_spin_splitting_coefficient_α_eV_Å": 0, "conduction_spin_splitting_meV": 0, "conduction_spin_splitting_coefficient_α_eV_Å": 0}, "ground_state": {"method": "r²SCAN", "program": "dft", "energy_above_hull_meV_per_atom": 0, "magnetic_order": "none"}, "notes_on_the_results": {"notes": ["Without the coupling, neither edge is a threefold level that lies clear of the other bands, so no split-off energy is given."]}, "run_times": {"this_property": ["r²SCAN+SOC single point with band energies (8 atoms, 5×5×5 k-mesh, with a search for the band edges over many further k-points): 6 s on 16 vCPUs (Intel Xeon)."]}}